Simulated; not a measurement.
{"property": "migration barrier, by several methods", "host": "SiC", "host_structure": "3C", "defect": "interstitial Cl", "charge": 1, "unpaired_electrons": 0, "definition": "The highest point of the lowest path that was found on which the guest can travel without end in at least one direction, counted from the defect's lowest form (a form is a relaxed local minimum), at a fixed charge and spin. As for diffusion in equilibrium, the path needn't pass through that form, though a guest that starts there has to get out of it first. The guest may take a host atom's site while that atom stays beside it (within 3.3 Å for the lowest form, unless the path has a lower one, and about 4.7 Å on the way, or 0.3 Å more in the larger cell). It leaves out the energy to form the defect, and any trapping at others. That path is r²SCAN's, for travel in all three dimensions. A rough first look in r²SCAN tried the charges +1 and −1. This one was taken as the lowest of those over part of the gap. It needn't be the stable one at a given Fermi level.", "in_every_method": "The structures are r²SCAN's, in fixed supercells on the host's r²SCAN lattice, and the other methods' values are at those. A method shares the doubts of those that it builds on. There is no zero-point, thermal or spin–orbit term, and the two functionals have no added dispersion term. The values are for supercells with no spin polarisation, and a state with opposite moments on two parts of the defect can be lower. A charged cell has a uniform background, and no correction, which would nearly cancel in a barrier.", "check_against_measurements": "Only the two functionals were set against measurements of anything like this defect. The search can miss a lower form or path, which no later method would mend, and a measured barrier can include trapping or be along a harder direction.", "methods": [{"method": "r²SCAN", "program": "dft", "how": "Plane-wave PAW DFT, on the host's r²SCAN lattice, with the supercell fixed and all atoms free. Forms were relaxed from many starts and joined by climbing-image elastic bands, in r²SCAN at 420 eV, in 128 sites with one mean-value k-point. The search then went on from its low forms and hops in 250 sites with one mean-value k-point. In all it took 65 relaxations and 51 bands in r²SCAN. r²SCAN's barrier is from single points on the deciding structures, at 520 eV with 2×2×2 k-points. Those runs were made earlier, and aren't among the times below.", "known_error": "It missed 10 loosely measured barriers of interstitials, most in nitrides, by 0.43 eV on average (at worst 1.15 too low).", "barrier_eV": 1.62}, {"method": "HSE06", "program": "dft", "how": "r²SCAN's value, plus the change from r²SCAN to HSE06 in self-consistent single points, in 128 sites at 520 eV with one mean-value k-point.", "known_error": "With its own structures it did about as well as r²SCAN on those.", "barrier_eV": 1.77}, {"method": "RPA+ on r²SCAN's orbitals", "program": "dft", "how": "r²SCAN's value, plus the change from r²SCAN to exact exchange with random-phase correlation and a local short-range correction, evaluated once on r²SCAN's orbitals. That is for the whole cell of 128 sites at 500 eV, without the cores' correlation, at the one k-point (½, ½, 0).", "known_error": "It wasn't checked on this sort of defect, and was no nearer than r²SCAN to other guests' measured barriers. Another k-point moved its change by up to 0.24 eV in a test with a small gap, and by 0.03 or less in four others.", "barrier_eV": 1.74, "each_run_with_its_scf": ["21.4 minutes on 32 vCPUs, with 24 GiB", "20.6 minutes on 32 vCPUs, with 23 GiB"]}, {"method": "RPA+ on HSE06's orbitals", "program": "dft", "how": "HSE06's value, plus the change from HSE06 to exact exchange with random-phase correlation and a local short-range correction, evaluated once on HSE06's orbitals. That is for the whole cell of 128 sites at 500 eV, without the cores' correlation, at the one k-point (½, ½, 0).", "known_error": "It wasn't checked on this sort of defect, and was no nearer than r²SCAN to other guests' measured barriers. Other k-points moved its change by up to 0.05 eV in five hops in Si and Ge.", "barrier_eV": 1.75, "each_run_with_its_scf": ["26.0 minutes on 32 vCPUs, with 38 GiB", "27.2 minutes on 32 vCPUs, with 38 GiB"]}, {"method": "CCSD(T) embedded in RPA+", "program": "dft", "how": "The value in RPA+ on HSE06's orbitals, plus the change when coupled cluster with singles, doubles and perturbative triples replaces it for 54 electrons on and around 1 Cl, 10 Si and 6 C, in the same cell and at the same k-point. It keeps about 8 to 11 virtual natural orbitals for each occupied one, with an MP2 correction for more. The rest of the crystal stays in RPA+.", "known_error": "It wasn't checked on this sort of defect, and was no nearer than r²SCAN to other guests' measured barriers. A larger region or more virtual orbitals moved it by up to 0.03 eV in five simple closed-shell hops.", "doubts": ["Some of these results are doubtful; see the notes after them."], "barrier_eV": 1.75, "each_run_with_its_scf_and_rpa": ["61.7 minutes on 32 vCPUs, with 40 GiB", "58.9 minutes on 32 vCPUs, with 40 GiB"], "notes_on_the_results": {"doubts": ["The region's orbitals weren't clearly set apart from the rest in both structures, so the two regions may not be alike."]}}], "warnings_in_those_runs": {"correlation_precision": "With these settings, the correlated method runs partly below double precision."}, "structures": {"about": "r²SCAN's places in the smaller cell, in Å, of the atoms near the change, at the minimum and then at the saddle, where like atoms are paired by nearness. The saddle needn't lie beside the minimum, so the arrows needn't show a single hop, and an atom's periodic image may be nearer to the guest than the place that is shown. A star marks CCSD(T)'s region.", "unit_cell_ang": [[4.356, 0.0, 0.0], [0.0, 4.356, 0.0], [0.0, 0.0, 4.356]], "supercell_ang": [[0.0, 8.713, 8.713], [8.713, 0.0, 8.713], [8.713, 8.713, 0.0]], "atoms": ["Cl* 0.00 0.00 0.00 → 0.00 -0.30 -0.30", "Si* -1.65 -0.72 -0.71 → -1.91 -0.33 -0.32", "C* 0.29 1.15 1.15 → 0.15 1.03 1.03", "C* -2.35 -1.49 0.77 → -2.40 -1.48 0.87", "C* -2.34 0.77 -1.49 → -2.39 0.87 -1.48", "C* -0.10 -1.57 -1.57 → 0.15 -1.65 -1.65", "Si* 1.20 -0.27 2.05 → 1.12 -0.26 1.97", "Si* 1.20 2.05 -0.27 → 1.13 1.97 -0.27", "Si* 1.04 -0.32 -2.51 → 1.12 -0.35 -2.58", "Si* 1.04 -2.51 -0.32 → 1.12 -2.58 -0.35", "Si* -3.40 -0.33 -2.58 → -3.39 -0.33 -2.56", "Si* -3.40 -2.58 -0.32 → -3.39 -2.57 -0.33", "C* 2.15 0.80 -1.38 → 2.15 0.78 -1.40", "C* 2.15 -1.38 0.80 → 2.15 -1.40 0.78", "Si* -3.33 -0.31 1.86 → -3.39 -0.29 1.95", "Si* -3.33 1.86 -0.31 → -3.39 1.94 -0.29", "Si* -1.18 -2.60 -2.60 → -1.15 -2.54 -2.54", "C -4.42 -1.42 -1.42 → -4.42 -1.40 -1.40", "C -4.41 0.77 0.77 → -4.42 0.79 0.79", "Si -1.14 1.96 1.96 → -1.15 1.92 1.92", "C -2.26 -3.61 -1.42 → -2.24 -3.58 -1.40", "C -2.25 -1.43 -3.61 → -2.24 -1.40 -3.58", "Si -1.13 -2.48 1.85 → -1.11 -2.49 1.87", "Si -1.13 1.85 -2.48 → -1.11 1.87 -2.49", "C -0.03 2.94 -1.37 → -0.04 2.95 -1.37", "Si 3.24 -0.30 -0.30 → 3.25 -0.31 -0.31", "C -0.04 -1.37 2.94 → -0.04 -1.37 2.95"]}, "run_times": ["r²SCAN single point, in the DFT code, 3 runs (129 atoms): 9 to 12 s each on 16 vCPUs (AMD EPYC).", "HSE06 single point, in the DFT code, 2 runs (129 atoms): 39 to 43 s each on 16 vCPUs (AMD EPYC).", "RPA+ single point on r²SCAN's orbitals, in the DFT code, 2 runs (129 atoms): 1,236 to 1,286 s each on 32 vCPUs (AMD EPYC).", "RPA+ single point on HSE06's orbitals, in the DFT code, 2 runs (129 atoms): 1,563 to 1,635 s each on 32 vCPUs (AMD EPYC).", "CCSD(T) within RPA+ single point on HSE06's orbitals, in the DFT code, 2 runs (129 atoms): 3,535 to 3,702 s each on 32 vCPUs (AMD EPYC)."]}